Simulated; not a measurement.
{"formula": "ThAs", "space_group": "Fm-3m", "property": "Bader charges", "method": {"name": "r²SCAN+rVV10, with Bader's analysis of the density", "program": "our DFT code", "known_error": "In our tests on over 100 crystals, our DFT code's and VASP's mean charges of an element differed by 0.01 e in the median, and by about 0.3 e at most, in perchlorates, where our DFT code's match a calculation with all the electrons."}, "notes": ["A Bader charge is not an oxidation state: in a salt it's usually smaller, and in an alloy it also counts how the atoms share the space.", "Our own script averages the atoms' charges, and gives any maximum of the density on a bond between two like atoms of a non-metal or metalloid to those atoms.", "Electrons between the atoms, as in an electride, count as an atom's unless the density has a maximum there.", "The values leave out spin–orbit coupling."], "values": {"mean_charges_e": {"Th": 1.83, "As": -1.83}, "mean_basin_volumes_Å3": {"Th": 23.6, "As": 30.1}}, "structure": {"cell": {"a": 5.992}, "sites": [["Th", "4a", 0, 0, 0], ["As", "4b", 0.5, 0.5, 0.5]], "relaxed_in": "r²SCAN+rVV10", "starting_structure": "a measured one from the Crystallography Open Database"}, "ground_state": {"method": "r²SCAN+rVV10", "program": "our DFT code", "energy_above_hull_meV_per_atom": 0, "magnetic_order": "none"}, "run_times": {"this_property": ["Our DFT code, r²SCAN+rVV10 single point with Bader charges (2 atoms, 16×16×16 k-mesh): 6 s on 4 vCPUs (AMD EPYC)."]}}